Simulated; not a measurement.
{"formula": "Li2FeW2O8", "space_group": "P-1", "property": "Bader charges", "method": {"name": "r²SCAN+U (U = 2.5 eV on Fe and 3 eV on W), with Bader's analysis of the density", "program": "our DFT code", "known_error": "In our tests on over 100 crystals, our DFT code's and VASP's mean charges of an element differed by 0.01 e in the median, and by about 0.3 e at most, in perchlorates, where our DFT code's match a calculation with all the electrons."}, "notes": ["Sites are numbered by element in the order of the structure's list, and are given only where an element's atoms differ by 0.05 e or more.", "A Bader charge is not an oxidation state: in a salt it's usually smaller, and in an alloy it also counts how the atoms share the space.", "Our own script averages the atoms' charges, and gives any maximum of the density on a bond between two like atoms of a non-metal or metalloid to those atoms.", "The values leave out spin–orbit coupling.", "The remaining notes are on the crystal's structure and ground state.", "In our tests on oxides, the gap in r²SCAN with a U missed measured ones by 0.5 eV on average, and was about as often too wide as too narrow.", "r²SCAN+U can choose the wrong magnetic order, or give one to a crystal that really has none."], "values": {"mean_charges_e": {"Li": 0.91, "Fe": 1.56, "W": 3.15, "O": -1.21}, "charges_of_unlike_sites_e": {"O1": -1.22, "O2": -1.22, "O3": -1.12, "O4": -1.27}, "mean_basin_volumes_Å3": {"Li": 3.0, "Fe": 9.4, "W": 8.9, "O": 13.1}}, "structure": {"cell": {"a": 4.928, "b": 5.664, "c": 5.922, "alpha": 69.49, "beta": 88.11, "gamma": 64.43}, "sites": [["Li", "2i", 0.4558, 0.0716, 0.2551], ["Fe", "1a", 0, 0, 0], ["W", "2i", 0.2298, 0.5344, 0.6641], ["O", "2i", 0.1761, 0.2793, 0.4556], ["O", "2i", 0.2262, 0.2413, 0.9213], ["O", "2i", 0.2666, 0.7477, 0.8058], ["O", "2i", 0.3343, 0.7217, 0.3376]], "relaxed_in": "r²SCAN+U (U = 2.5 eV on Fe and 3 eV on W)", "starting_structure": "a calculated one from the Materials Project"}, "ground_state": {"method": "r²SCAN+U", "program": "our DFT code", "energy_above_hull_meV_per_atom": 0, "magnetic_order": "antiferromagnetic"}, "run_times": {"this_property": ["Our DFT code, r²SCAN+U single point with Bader charges (26 atoms, 168 k-points, spin-polarised): 89 s on 16 vCPUs (AMD EPYC)."]}}